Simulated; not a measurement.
{"formula": "CrTeSe4", "space_group": "C2/m", "property": "magnetic moments under pressure", "method": {"name": "r²SCAN+rVV10, from cells of slightly less and more volume with the shape and atoms relaxed, at 0 K", "program": "dft", "known_error": "In our tests of r²SCAN on three strongly magnetic metals, the net moment's fall with pressure was within 12% of the measured one in two of them, but three times too small in YFe₂, and in 29 crystals whose d ln m/d ln V was 1 or more, another meta-GGA found no magnetic order in half, and typically differed by a factor of two in the rest."}, "notes": ["Its molecules, chains or layers are only weakly bound to one another, so the modulus, and any slope per GPa, is rough.", "The values leave out spin–orbit coupling.", "The remaining notes are on the crystal's structure and ground state.", "r²SCAN+rVV10 can give a metal moments that are too large, or that the real one lacks, and can choose the wrong order."], "caution": "The crystal's structure or ground state is in some doubt; see the notes after the results.", "structure": {"cell": {"a": 13.38, "b": 3.734, "c": 6.553, "beta": 117.47}, "sites": [["Cr", "2a", 0, 0, 0], ["Te", "2d", 0, 0.5, 0.5], ["Se", "4i", 0.1307, 0, 0.8179], ["Se", "4i", 0.38, 0, 0.7372]], "relaxed_in": "r²SCAN+rVV10", "starting_structure": "a calculated one from the Alexandria database"}, "values": {"log_moment_slope_with_log_volume": 0.4, "hydrostatic_bulk_modulus_GPa": 24.6}, "ground_state": {"method": "r²SCAN+rVV10", "program": "dft", "energy_above_hull_meV_per_atom": 19, "magnetic_order": "antiferromagnetic", "kind_of_order_is_decided_in_this_method": false}, "notes_on_the_results": {"notes": ["With 2% less and more volume (steps of 0.02 in ln V), and the shape and atoms relaxed, in the same magnetic order, the pressure changes by +0.54 and −0.44 GPa, which is a bulk modulus of 24.6 GPa. Each 1% of volume changes a by 0.69%, b by 0.07% and c by 0.05%, and the angles too.", "The integral of the spin density's size, which is 0.67 μB per atom, changes by −0.87% when squeezed and by +0.71% when stretched, so d ln m/d ln V is 0.40.", "The remaining notes are on the crystal's structure and ground state.", "Another structure of this formula, one from Alexandria in space group P2/m, lies 5 meV per atom below the crystal.", "The magnetic order is undecided, since the lowest states are too close to rank with confidence.", "The ground state's bands, in r²SCAN+rVV10, touch or overlap only slightly, and that functional can close a real gap."]}, "run_times": {"this_property": ["r²SCAN+rVV10 relaxation in a fixed cell, 9 runs (12 atoms, 324 k-points, spin-polarised): from 33 s (3 steps) to 72 s (4 steps) on 16 vCPUs (AMD EPYC), summing to 6.5 min."]}}